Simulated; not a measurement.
{"what": "The least recoil energy that knocks HfF₄ off a surface, as in sputtering and in the ion step of plasma atomic layer etching", "surface": "bare monoclinic HfO₂(-111), then modified (added HF: 14 in the cell, or 10.7 per nm²)", "kick": "It's given to the group HfF₄, led by its Hf, along the outward normal. All its atoms get the same velocity, whereas a real collision usually hits one. Of a recoil of the Hf alone, only 70% would be the motion of the group as a whole, so its threshold could be quite different.", "series": "Other records change the material, its ending, the modifier, its coverage, the kicked atoms or the angle.", "method": "Born–Oppenheimer molecular dynamics in plane-wave PAW DFT, with r²SCAN in VASP, a cutoff of 400 eV and no dipole correction. It has Γ alone, Gaussian smearing of 0.08 eV, whose free energy it follows, and the PAW files F, H, Hf_pv and O.", "search": "The kicked atoms are given one common velocity, and the rest start still, at 0 K. Velocity Verlet moves them on VASP's forces, with no thermostat and a time step that keeps each move under about 0.1 Å. As bonds stretch, the electrons are solved again from spin-polarised starts, and a lower state is taken. A trial near the threshold then goes back to about where that state became the lower. The energy that it still gains is added to the outward motion of the kicked atoms and their ligands. A trial ends once the leading atom has turned back, or has come clear, with whatever it carries, by 2.5 Å more than the covalent radii's sum and at least 4 Å, or by 0.8 Å less once it's over the whole slab and pulled by under 0.2 eV/Å. One that does neither in 1.6 ps or 700 steps, or that nears the slab's next image, counts as not leaving. One that is clear counts as leaving if it has energy to spare. That is its kinetic energy along the normal, less the binding that remains and the numerical drift of the total energy, of which a hot molecule, or one with atoms that weren't kicked, is charged only its rise's share. The binding comes from the slab and the fragment calculated apart, each neutral and as it stands. Kicks are tried until one that takes it off and one that doesn't lie within 6%. That assumes that a stronger kick never does less, which can fail where the atom runs into others or can take them with it. Where that seemed likely, a weaker kick was tried too.", "limits": "This is one site and one direction, and counts only the first flight. What leaves is taken to be neutral, and the electrons stay in their lowest state that was found. Their total spin is free to change, which a real flight may be too quick for, and would then cost more. There are no vibrations, which would spread the threshold, and no spin–orbit coupling, which would lower it for a heavy open-shell atom. It isn't the ion energy at which sputtering begins, since an ion passes on only part of its energy, and that has to be turned outwards.", "check_against_measurements": "Three thresholds in r²SCAN were checked against electron-beam damage. A threshold's largest part is the energy to free an atom, which was checked by 24 elements' cohesive energies, without zero-point or spin–orbit terms. In r²SCAN those are a mean of 0.36 eV (6%) off, and the differences between elements 0.51 eV (25%), of which 94% have the right sign. The three thresholds meet the marks that were set beforehand, and those differences miss theirs, of 20%. Neither check has a surface of this sort, so it's unchecked.", "slab": "Hf₃₆F₁₄H₁₄O₇₂, over 131 Å². The slab was cut from the bulk crystal, with 3 trilayers, of which the lowest is held. Its back is bare and relaxed. The modified layer is the lowest, in r²SCAN+rVV10 in our DFT code, of those that learned potentials proposed after 10,544 trial structures. A plasma leaves a layer that is less ordered, and often thicker. Its lattice is r²SCAN+rVV10's, from our DFT code. Its free atoms were relaxed in r²SCAN in VASP, to a largest force of 0.04 eV/Å.", "threshold_in_r²SCAN": {"eV": 4.36, "between_eV": [4.298, 4.534], "found": "where the spare energy vanishes, by interpolation", "the_Hf_leaves_just_above_it_as": "HfF₄", "ratio_to_the_frozen_removal_energy": 0.79}, "the_kicked_atoms": {"about": "In r²SCAN, before the kick. Bonds are judged by distance, up to 1.25 times the covalent radii's sum, but none is counted between a compound's cations, and only one for an H on a non-metal. Bader's charges scatter by about 0.1 e between like atoms.", "kicked_mass_Da": 254.5, "depth_of_the_Hf_under_the_highest_atom_Å": 1.52, "bonds_to_the_rest_Å": {"Hf–F": [2.09, 2.11]}, "bonds_within_the_group_Å": {"Hf–F": [1.9, 1.95, 1.96, 2.04]}, "Bader_charges_e": {"the_kicked_Hf": 2.78, "the_whole_group": -0.13, "mean_of_the_atoms_that_hold_it": {"F": -0.77}}, "the_slab's_gap_on_these_k_points_eV": 4.51}, "frozen_removal_energy": {"about": "The energy to take the kicked atoms far away with every atom frozen, theirs and the slab's, as single points on the r²SCAN structure. The slab and the free atoms are each neutral, and each the lowest that a few starting spins led to. The other methods start from r²SCAN's electronic states, and only rVV10 has long-range dispersion. Nothing relaxes, so it's more than a desorption energy.", "eV": {"r²SCAN": 5.54, "r²SCAN+rVV10": 5.87, "PBEsol": 5.24, "RPBE": 4.02, "HSE06": 5.24}, "the_methods": "agree that it costs energy", "spread_eV": 1.85, "spread_%_of_r²SCAN's": 33.4, "moments_in_r²SCAN_μB": {"free HfF₄": 0, "the slab that is left": 0.0}}, "trials_in_r²SCAN": [{"kick_eV": 4.074, "outcome": "HfF₄ hadn't come clear when the time ran out, though any bonds to the slab were stretched far or broken", "after_fs": 1051, "steps_calculated": 701, "highest_rise_of_the_group's_centre_Å": 2.52, "drift_of_the_total_energy_%_of_the_kick": 29.7}, {"kick_eV": 4.298, "outcome": "HfF₄ comes clear, but would fall back", "after_fs": 709, "steps_calculated": 473, "highest_rise_of_the_group's_centre_Å": 3.27, "binding_that_remains_eV": 0.02, "drift_of_the_total_energy_%_of_the_kick": 19.3}, {"kick_eV": 4.534, "outcome": "HfF₄ leaves", "after_fs": 400, "steps_calculated": 267, "highest_rise_of_the_group's_centre_Å": 2.92, "binding_that_remains_eV": 0.05, "spare_eV": 0.13, "drift_of_the_total_energy_%_of_the_kick": 10.7}, {"kick_eV": 4.783, "outcome": "HfF₄ leaves", "after_fs": 363, "steps_calculated": 242, "highest_rise_of_the_group's_centre_Å": 3.09, "binding_that_remains_eV": 0.07, "spare_eV": 0.27, "drift_of_the_total_energy_%_of_the_kick": 10.1}, {"kick_eV": 5.046, "outcome": "HfF₄ leaves", "after_fs": 319, "steps_calculated": 213, "highest_rise_of_the_group's_centre_Å": 3.1, "binding_that_remains_eV": 0.08, "spare_eV": 0.45, "drift_of_the_total_energy_%_of_the_kick": 9.2}, {"kick_eV": 8.049, "outcome": "HfF₄ leaves", "after_fs": 165, "steps_calculated": 110, "highest_rise_of_the_group's_centre_Å": 3.05, "kinetic_energy_along_the_normal_eV": 3.4, "binding_that_remains_eV": 0.03, "spare_eV": 3.3, "drift_of_the_total_energy_%_of_the_kick": 3.1}], "the_slowest_flight_that_left": {"about": "In r²SCAN, after the kick of 4.534 eV. The rise, the kinetic energy and the pull are along the normal, for the centre of mass of the kicked atoms with any ligands that hung on them, less any that have broken away. Their moment is that within the PAW spheres, which hold only part of it.", "columns": ["fs", "rise_Å", "kinetic_energy_eV", "the_cell's_potential_energy_eV", "pull_back_eV_per_Å", "moment_μB"], "rows": [[29.8, 0.52, 3.37, 0.99, 3.16, 0.0], [64.3, 1.0, 1.84, 2.34, 3.12, 0.0], [119.8, 1.51, 0.67, 3.12, 1.38, 0.0], [203.8, 2.01, 0.38, 3.47, 0.17, 0.0], [304.3, 2.5, 0.27, 3.25, 0.1, 0.0]], "hardest_pull_eV_per_Å": 3.25, "at_a_rise_of_Å": 0.77, "as_HfF₄_comes_clear": {"angle_from_the_normal_deg": 34, "kinetic_energy_of_its_sideways_motion_eV": 0.11, "kinetic_energy_of_its_rotation_and_vibration_eV": 0.3, "kinetic_energy_of_the_slab_eV": 0.81, "largest_move_of_an_atom_of_the_slab_Å": 1.56}}, "tests_of_the_method": {"The frozen removal energy in r²SCAN on a shifted 2×2 mesh": {"eV": 5.53, "difference_eV": 0.0, "difference_%": -0.1}}, "structure": {"about": "In Å, with atoms counted from 0.", "cell": [[11.87, 0.0, 0.0], [-4.945, 11.033, 0.0], [0.0, 0.0, 26.6]], "symbols": ["O", "O", "O", "O", "O", "O", "O", "O", "O", "Hf", "Hf", "Hf", "O", "O", "O", "Hf", "Hf", "Hf", "Hf", "Hf", "Hf", "O", "O", "O", "Hf", "Hf", "Hf", "O", "O", "O", "O", "O", "O", "O", "O", "O", "O", "O", "O", "O", "O", "O", "O", "O", "O", "Hf", "Hf", "Hf", "O", "O", "O", "Hf", "Hf", "Hf", "Hf", "Hf", "Hf", "O", "O", "O", "Hf", "Hf", "Hf", "O", "O", "O", "O", "O", "O", "O", "O", "O", "O", "O", "O", "O", "O", "O", "O", "O", "O", "Hf", "Hf", "Hf", "O", "O", "O", "Hf", "Hf", "Hf", "Hf", "Hf", "Hf", "O", "O", "O", "Hf", "Hf", "Hf", "O", "O", "O", "O", "O", "O", "O", "O", "O", "F", "H", "F", "H", "H", "F", "F", "H", "H", "F", "H", "F", "F", "H", "H", "F", "F", "H", "F", "H", "F", "H", "H", "F", "H", "F", "F", "H"], "positions": [[-3.286, 10.529, 2.0], [2.319, 6.852, 2.0], [7.924, 3.174, 2.0], [4.985, 4.093, 2.448], [10.59, 0.416, 2.448], [-0.62, 7.771, 2.448], [4.385, 0.5, 2.553], [5.045, 7.855, 2.553], [-1.22, 4.177, 2.553], [-1.768, 9.662, 2.904], [3.837, 5.984, 2.904], [9.442, 2.306, 2.904], [2.559, 4.306, 2.949], [8.164, 0.628, 2.949], [-3.046, 7.983, 2.949], [3.79, 2.556, 3.16], [4.451, 9.911, 3.16], [-1.815, 6.234, 3.16], [0.645, 3.773, 3.445], [6.25, 0.095, 3.445], [6.91, 7.45, 3.445], [1.771, 1.988, 3.136], [2.431, 9.343, 3.136], [8.036, 5.665, 3.136], [0.579, 0.316, 3.425], [1.239, 7.671, 3.425], [6.844, 3.994, 3.425], [5.826, 2.098, 3.943], [6.486, 9.454, 3.943], [0.221, 5.776, 3.943], [0.09, 9.564, 4.154], [5.695, 5.886, 4.154], [-0.571, 2.208, 4.154], [-2.697, 10.416, 4.492], [2.908, 6.738, 4.492], [8.513, 3.06, 4.492], [3.718, 2.889, 5.114], [4.387, 10.239, 5.119], [-1.887, 6.575, 5.117], [1.005, 3.847, 5.495], [6.628, 0.158, 5.473], [7.309, 7.517, 5.505], [0.228, 0.274, 5.723], [0.881, 7.632, 5.71], [6.503, 3.95, 5.711], [5.467, 2.029, 6.023], [6.181, 9.377, 6.023], [-0.137, 5.711, 6.048], [4.238, 0.408, 6.242], [4.899, 7.789, 6.201], [-1.4, 4.081, 6.255], [0.366, 9.583, 6.213], [5.978, 5.921, 6.235], [-0.303, 2.255, 6.27], [-2.675, 10.865, 6.501], [2.931, 7.214, 6.499], [8.526, 3.471, 6.491], [-1.534, 9.041, 6.581], [4.061, 5.376, 6.546], [9.626, 1.663, 6.534], [2.762, 3.819, 6.733], [8.347, 0.099, 6.715], [-2.827, 7.47, 6.776], [1.738, 1.852, 7.019], [2.366, 9.229, 7.064], [8.018, 5.466, 7.091], [1.637, 5.603, 7.238], [7.195, 1.905, 7.249], [-3.944, 9.322, 7.278], [4.5, 2.938, 7.556], [5.154, 10.264, 7.557], [-1.194, 6.505, 7.573], [0.997, 9.807, 10.737], [6.036, 6.338, 8.325], [-0.32, 2.575, 8.357], [-2.319, 11.086, 8.639], [3.243, 7.306, 8.527], [8.815, 3.444, 8.71], [2.457, 3.705, 8.816], [8.072, 0.014, 8.831], [-3.248, 7.363, 8.851], [1.401, 1.743, 9.136], [2.199, 8.931, 9.242], [7.77, 5.347, 9.191], [0.229, 0.09, 9.612], [0.783, 7.515, 9.052], [6.462, 3.792, 9.526], [2.006, 5.809, 9.457], [7.471, 1.928, 9.474], [-3.503, 9.359, 9.619], [4.494, 3.222, 9.54], [5.212, 10.561, 9.479], [-1.12, 6.957, 9.597], [5.474, 1.383, 9.546], [6.294, 8.812, 9.58], [0.095, 5.145, 9.694], [-0.749, 10.855, 10.117], [3.458, 4.472, 13.036], [-1.22, 3.628, 9.941], [-1.467, 8.954, 9.729], [-0.575, 5.436, 13.27], [9.635, 1.508, 10.315], [3.129, 1.818, 10.435], [3.884, 9.382, 10.532], [-2.353, 5.364, 10.173], [0.478, 2.611, 10.762], [-0.154, 11.563, 12.199], [6.934, 6.168, 11.032], [4.144, 5.269, 9.76], [5.156, 6.282, 8.748], [5.397, -0.915, 8.343], [2.898, 2.046, 11.374], [4.126, 8.599, 11.048], [-1.606, 3.55, 11.932], [-3.719, 8.377, 11.34], [-0.756, 12.1, 12.741], [0.364, 5.283, 13.572], [-2.518, 10.602, 11.182], [0.82, 2.735, 11.656], [2.249, 4.823, 11.34], [1.895, 5.196, 13.975], [9.534, 1.544, 11.282], [6.054, 7.939, 9.214], [7.291, 1.713, 11.426], [-0.621, 7.135, 11.588], [0.71, 12.028, 12.143], [2.613, 2.622, 12.831], [0.982, 9.361, 11.595], [2.4, 7.336, 10.858], [-0.595, 6.215, 12.554], [6.085, 6.022, 11.497], [4.442, 3.91, 14.555], [7.346, 7.031, 11.326], [4.567, 6.015, 12.594], [4.699, 3.532, 11.647], [-0.986, 4.622, 12.84]], "held_atoms": [0, 1, 2, 3, 4, 5, 6, 7, 8, 9, 10, 11, 12, 13, 14, 15, 16, 17, 18, 19, 20, 21, 22, 23, 24, 25, 26, 27, 28, 29, 30, 31, 32, 33, 34, 35], "kicked_atoms": [97, 120, 126, 131, 133], "direction_of_the_kick": [0, 0, 1], "moves_of_over_0.2_Å_by_the_end_of_the_trial_at_4.534_eV": {"Hf 97": [0.08, -0.92, 3.09], "O 100": [0.91, -0.23, -0.48], "O 106": [0.06, 0.17, -0.18], "H 115": [0.66, 0.64, -0.8], "H 116": [0.81, -0.35, -1.28], "H 118": [0.27, 0.66, -0.64], "F 120": [0.89, -2.03, 0.47], "H 125": [0.14, -0.52, -0.08], "F 126": [1.87, -0.61, 3.82], "H 127": [-0.16, -0.33, -0.18], "H 129": [0.58, -0.13, -0.28], "F 131": [-2.33, 0.25, 2.69], "F 133": [0.38, -1.31, 3.1], "F 134": [0.02, -0.34, -0.12], "H 135": [0.62, -0.11, -0.2]}}, "run_times": ["r²SCAN relaxation in VASP (136 atoms): 916 s on 32 vCPUs (AMD EPYC).", "single point in VASP (r²SCAN), 9 runs (131 to 136 atoms): 150 to 1,074 s each on 32 vCPUs (AMD EPYC, Intel Xeon).", "single points of a free atom or molecule in VASP, in several spin states (r²SCAN), 6 runs (5 atoms): 198 to 594 s each on 16 vCPUs (AMD EPYC, Intel Xeon).", "a leg of a r²SCAN trajectory in VASP, 30 runs (136 atoms): 1,120 to 4,652 s each on 32 vCPUs (AMD EPYC, Intel Xeon).", "single points in VASP (r²SCAN, r²SCAN+rVV10, PBEsol, RPBE), 2 runs (131 to 136 atoms): 197 to 255 s each on 32 vCPUs (AMD EPYC, Intel Xeon).", "single points of a free atom or molecule in VASP, in several spin states (r²SCAN, r²SCAN+rVV10, PBEsol, RPBE) (5 atoms): 877 s on 16 vCPUs (AMD EPYC).", "r²SCAN single point in VASP, with Bader's charges by critic2 (136 atoms): 143 s on 32 vCPUs (AMD EPYC).", "single points in VASP (r²SCAN, HSE06), 2 runs (131 to 136 atoms): 1,044 to 1,318 s each on 32 vCPUs (Intel Xeon).", "single points of a free atom or molecule in VASP, in several spin states (r²SCAN, HSE06) (5 atoms): 543 s on 16 vCPUs (Intel Xeon)."]}